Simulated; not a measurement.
{"material": "amorphous Sr₀.₈Nb₀.₂O₁.₃ on GaN", "family": "amorphous insulators on GaN and silicon carbide", "design": {"channel": "GaN", "host": "Sr", "guest": "Nb", "share": 0.2, "nitrogen": 0}, "what": "one periodic stack of amorphous Sr₀.₈Nb₀.₂O₁.₃ and GaN(0001), with two interfaces", "formula": "Ga120Nb10Sr40H18N120O74", "method": "Quenched from the melt with the learned potential PET-MAD, and partly relaxed in r²SCAN with the channel's inner planes held. The barriers use this stack's line-up, HSE06 edges for the channel, and dielectric-dependent PBE0 edges for the vibrating glass. The channel is two mirrored halves, whose backs are capped with hydrogen and face each other across a gap.", "check_against_measurements": {"summary": "Barriers for holes were compared with 18 photoemission values from three groups, mostly of simple oxides on GaN. A change of insulator within one group's values was 0.63 eV off, against 1.03 eV for predicting no change, but among the metal oxides alone it was hardly better than predicting no change. Barriers for electrons failed the same check (1.6 eV off, no better than no change), and oxynitrides, the interface's own dipole and the other properties are unchecked.", "properties": {"barrier for holes": {"bar": "missed, with an error in a change of 0.63 eV, where 0.5 was allowed and predicting no change gives 1.03", "least_change_taken_as_resolved": "0.65 eV"}}, "failed": {"barrier for electrons": "an error in a change of 1.63 eV, against a bar of 0.50 and 1.60 for predicting no change"}}, "known_limit": "Against 12 measured cases on GaN and SiC, ten of this method's conduction edges were within about 0.8 eV, as often high as low. MgO's was about 3 eV too low, and that of an oxide of Al and Ti 1.5 eV too high. So a change in the barrier for electrons between insulators was no better than predicting none.", "caveats": ["By our own rule, a cell is partly crystallised if its cations' strongest Bragg peak is over half a perfect crystal's. Glassy ones have 0.15 to 0.4 of it, and some lie between.", "The hybrid's gaps of these glasses can miss those of real films by about 2 eV either way. Silica's is 9.9 eV against a measured 8.9 (Afanas'ev and Stesmans, 2000), and MgO's barriers on GaN are 2.3 eV for holes and 0.1 for electrons, against a measured 1.2 and 2.8 (Supardan and colleagues, 2019)."], "quench_ps": 13.8, "partly_crystallised": false, "strongest_bragg_peak_of_the_cations": 0.26, "barriers_ev": {"electrons": 1.497, "holes": 0.381}, "r2scan_gap_at_one_k_point_ev": 1.779, "largest_force_left_ev_angstrom": 0.54, "structure_from_learned_potential": {"lattice_angstrom": [[9.567, 5.524, 0.0], [-9.567, 5.524, 0.0], [0.0, 0.0, 53.177]], "sites_fractional": [["Ga", 0.9831, 0.4845, 0.5232], ["Ga", 0.1559, 0.8166, 0.5311], ["Ga", 0.0023, 0.9987, 0.5303], ["Ga", 0.1627, 0.3289, 0.5288], ["Ga", 0.3303, 0.654, 0.5308], ["Ga", 0.3336, 0.1671, 0.5285], ["Ga", 0.513, 0.4979, 0.5303], ["Ga", 0.6692, 0.8435, 0.5301], ["Ga", 0.4923, 0.0008, 0.5299], ["Ga", 0.6838, 0.335, 0.5235], ["Ga", 0.8338, 0.6736, 0.5179], ["Ga", 0.8339, 0.1821, 0.5247], ["N", 0.1613, 0.6538, 0.5169], ["N", 0.322, 0.9908, 0.5173], ["N", 0.1651, 0.1644, 0.5162], ["N", 0.3397, 0.493, 0.5176], ["N", 0.4945, 0.8305, 0.5181], ["N", 0.5098, 0.3318, 0.5159], ["N", 0.6659, 0.6741, 0.5157], ["N", 0.8371, 0.0092, 0.5174], ["N", 0.6588, 0.1575, 0.5138], ["N", 0.8331, 0.5087, 0.5117], ["N", 0.0041, 0.8364, 0.515], ["N", 0.0048, 0.3324, 0.5127], ["Ga", 0.1679, 0.6666, 0.4796], ["Ga", 0.332, 0.9989, 0.4801], ["Ga", 0.1664, 0.1666, 0.4796], ["Ga", 0.3338, 0.499, 0.4802], ["Ga", 0.4987, 0.8331, 0.4804], ["Ga", 0.4999, 0.333, 0.4791], ["Ga", 0.6625, 0.6672, 0.4782], ["Ga", 0.8343, 0.0006, 0.4797], ["Ga", 0.6645, 0.1637, 0.4776], ["Ga", 0.8333, 0.4997, 0.4757], ["Ga", 0.0049, 0.8377, 0.4781], ["Ga", 0.0016, 0.3325, 0.477], ["N", 0.0, 0.5, 0.4667], ["N", 0.1667, 0.8333, 0.4667], ["N", 0.0, 0.0, 0.4667], ["N", 0.1667, 0.3333, 0.4667], ["N", 0.3333, 0.6667, 0.4667], ["N", 0.3333, 0.1667, 0.4667], ["N", 0.5, 0.5, 0.4667], ["N", 0.6667, 0.8333, 0.4667], ["N", 0.5, 0.0, 0.4667], ["N", 0.6667, 0.3333, 0.4667], ["N", 0.8333, 0.6667, 0.4667], ["N", 0.8333, 0.1667, 0.4667], ["Ga", 0.0, 0.5, 0.4299], ["Ga", 0.1667, 0.8333, 0.4299], ["Ga", 0.0, 0.0, 0.4299], ["Ga", 0.1667, 0.3333, 0.4299], ["Ga", 0.3333, 0.6667, 0.4299], ["Ga", 0.3333, 0.1667, 0.4299], ["Ga", 0.5, 0.5, 0.4299], ["Ga", 0.6667, 0.8333, 0.4299], ["Ga", 0.5, 0.0, 0.4299], ["Ga", 0.6667, 0.3333, 0.4299], ["Ga", 0.8333, 0.6667, 0.4299], ["Ga", 0.8333, 0.1667, 0.4299], ["N", 0.1667, 0.6667, 0.4179], ["N", 0.3333, 1.0, 0.4179], ["N", 0.1667, 0.1667, 0.4179], ["N", 0.3333, 0.5, 0.4179], ["N", 0.5, 0.8333, 0.4179], ["N", 0.5, 0.3333, 0.4179], ["N", 0.6667, 0.6667, 0.4179], ["N", 0.8333, 1.0, 0.4179], ["N", 0.6667, 0.1667, 0.4179], ["N", 0.8333, 0.5, 0.4179], ["N", 0.0, 0.8333, 0.4179], ["N", 1.0, 0.3333, 0.4179], ["Ga", 0.1667, 0.6667, 0.3811], ["Ga", 0.3333, 1.0, 0.3811], ["Ga", 0.1667, 0.1667, 0.3811], ["Ga", 0.3333, 0.5, 0.3811], ["Ga", 0.5, 0.8333, 0.3811], ["Ga", 0.5, 0.3333, 0.3811], ["Ga", 0.6667, 0.6667, 0.3811], ["Ga", 0.8333, 1.0, 0.3811], ["Ga", 0.6667, 0.1667, 0.3811], ["Ga", 0.8333, 0.5, 0.3811], ["Ga", 0.0, 0.8333, 0.3811], ["Ga", 1.0, 0.3333, 0.3811], ["N", 0.0, 0.5, 0.3691], ["N", 0.1667, 0.8333, 0.3691], ["N", 0.0, 0.0, 0.3691], ["N", 0.1667, 0.3333, 0.3691], ["N", 0.3333, 0.6667, 0.3691], ["N", 0.3333, 0.1667, 0.3691], ["N", 0.5, 0.5, 0.3691], ["N", 0.6667, 0.8333, 0.3691], ["N", 0.5, 0.0, 0.3691], ["N", 0.6667, 0.3333, 0.3691], ["N", 0.8333, 0.6667, 0.3691], ["N", 0.8333, 0.1667, 0.3691], ["Ga", 0.0, 0.5, 0.3323], ["Ga", 0.1667, 0.8333, 0.3323], ["Ga", 0.0, 0.0, 0.3323], ["Ga", 0.1667, 0.3333, 0.3323], ["Ga", 0.3333, 0.6667, 0.3323], ["Ga", 0.3333, 0.1667, 0.3323], ["Ga", 0.5, 0.5, 0.3323], ["Ga", 0.6667, 0.8333, 0.3323], ["Ga", 0.5, 0.0, 0.3323], ["Ga", 0.6667, 0.3333, 0.3323], ["Ga", 0.8333, 0.6667, 0.3323], ["Ga", 0.8333, 0.1667, 0.3323], ["N", 0.1667, 0.6667, 0.3202], ["N", 0.3333, 1.0, 0.3202], ["N", 0.1667, 0.1667, 0.3202], ["N", 0.3333, 0.5, 0.3202], ["N", 0.5, 0.8333, 0.3202], ["N", 0.5, 0.3333, 0.3202], ["N", 0.6667, 0.6667, 0.3202], ["N", 0.8333, 1.0, 0.3202], ["N", 0.6667, 0.1667, 0.3202], ["N", 0.8333, 0.5, 0.3202], ["N", 0.0, 0.8333, 0.3202], ["N", 1.0, 0.3333, 0.3202], ["H", 0.3333, 1.0, 0.301], ["H", 0.1667, 0.1667, 0.301], ["H", 0.3333, 0.5, 0.301], ["H", 0.5, 0.8333, 0.301], ["H", 0.6667, 0.6667, 0.301], ["H", 0.6667, 0.1667, 0.301], ["H", 0.8333, 0.5, 0.301], ["H", 0.0, 0.8333, 0.301], ["H", 1.0, 0.3333, 0.301], ["Ga", 0.0093, 0.5098, 0.9969], ["Ga", 0.1696, 0.8429, 0.0011], ["Ga", 0.9861, 0.9863, 0.0014], ["Ga", 0.1537, 0.3229, 0.9963], ["Ga", 0.3374, 0.6634, 0.0066], ["Ga", 0.3359, 0.1708, 0.9966], ["Ga", 0.5023, 0.5044, 0.9985], ["Ga", 0.6899, 0.8306, 0.0045], ["Ga", 0.4892, 0.9858, 0.9996], ["Ga", 0.6712, 0.3473, 0.9976], ["Ga", 0.8358, 0.6826, 0.0041], ["Ga", 0.8183, 0.1603, 0.9963], ["N", 0.1742, 0.6738, 0.0122], ["N", 0.3361, 0.0052, 0.0123], ["N", 0.1605, 0.1593, 0.0098], ["N", 0.3256, 0.4901, 0.0111], ["N", 0.5116, 0.8297, 0.0115], ["N", 0.5, 0.3378, 0.011], ["N", 0.662, 0.6575, 0.0158], ["N", 0.8356, 0.0105, 0.0136], ["N", 0.6561, 0.1658, 0.0099], ["N", 0.8436, 0.5126, 0.0106], ["N", 0.0069, 0.8369, 0.0148], ["N", 0.9906, 0.333, 0.0091], ["Ga", 0.1651, 0.667, 0.0494], ["Ga", 0.3342, 0.0022, 0.0486], ["Ga", 0.1669, 0.166, 0.0475], ["Ga", 0.3324, 0.4956, 0.0488], ["Ga", 0.5027, 0.8351, 0.0496], ["Ga", 0.5002, 0.3335, 0.0477], ["Ga", 0.6651, 0.6642, 0.0511], ["Ga", 0.8352, 0.0036, 0.0498], ["Ga", 0.6658, 0.1673, 0.0473], ["Ga", 0.8346, 0.5004, 0.0482], ["Ga", 0.0014, 0.8345, 0.0506], ["Ga", 0.9985, 0.3329, 0.047], ["N", 0.0, 0.5, 0.0609], ["N", 0.1667, 0.8333, 0.0609], ["N", 0.0, 0.0, 0.0609], ["N", 0.1667, 0.3333, 0.0609], ["N", 0.3333, 0.6667, 0.0609], ["N", 0.3333, 0.1667, 0.0609], ["N", 0.5, 0.5, 0.0609], ["N", 0.6667, 0.8333, 0.0609], ["N", 0.5, 0.0, 0.0609], ["N", 0.6667, 0.3333, 0.0609], ["N", 0.8333, 0.6667, 0.0609], ["N", 0.8333, 0.1667, 0.0609], ["Ga", 0.0, 0.5, 0.0977], ["Ga", 0.1667, 0.8333, 0.0977], ["Ga", 0.0, 0.0, 0.0977], ["Ga", 0.1667, 0.3333, 0.0977], ["Ga", 0.3333, 0.6667, 0.0977], ["Ga", 0.3333, 0.1667, 0.0977], ["Ga", 0.5, 0.5, 0.0977], ["Ga", 0.6667, 0.8333, 0.0977], ["Ga", 0.5, 0.0, 0.0977], ["Ga", 0.6667, 0.3333, 0.0977], ["Ga", 0.8333, 0.6667, 0.0977], ["Ga", 0.8333, 0.1667, 0.0977], ["N", 0.1667, 0.6667, 0.1097], ["N", 0.3333, 1.0, 0.1097], ["N", 0.1667, 0.1667, 0.1097], ["N", 0.3333, 0.5, 0.1097], ["N", 0.5, 0.8333, 0.1097], ["N", 0.5, 0.3333, 0.1097], ["N", 0.6667, 0.6667, 0.1097], ["N", 0.8333, 1.0, 0.1097], ["N", 0.6667, 0.1667, 0.1097], ["N", 0.8333, 0.5, 0.1097], ["N", 0.0, 0.8333, 0.1097], ["N", 1.0, 0.3333, 0.1097], ["Ga", 0.1667, 0.6667, 0.1465], ["Ga", 0.3333, 1.0, 0.1465], ["Ga", 0.1667, 0.1667, 0.1465], ["Ga", 0.3333, 0.5, 0.1465], ["Ga", 0.5, 0.8333, 0.1465], ["Ga", 0.5, 0.3333, 0.1465], ["Ga", 0.6667, 0.6667, 0.1465], ["Ga", 0.8333, 1.0, 0.1465], ["Ga", 0.6667, 0.1667, 0.1465], ["Ga", 0.8333, 0.5, 0.1465], ["Ga", 0.0, 0.8333, 0.1465], ["Ga", 1.0, 0.3333, 0.1465], ["N", 0.0, 0.5, 0.1586], ["N", 0.1667, 0.8333, 0.1586], ["N", 0.0, 0.0, 0.1586], ["N", 0.1667, 0.3333, 0.1586], ["N", 0.3333, 0.6667, 0.1586], ["N", 0.3333, 0.1667, 0.1586], ["N", 0.5, 0.5, 0.1586], ["N", 0.6667, 0.8333, 0.1586], ["N", 0.5, 0.0, 0.1586], ["N", 0.6667, 0.3333, 0.1586], ["N", 0.8333, 0.6667, 0.1586], ["N", 0.8333, 0.1667, 0.1586], ["Ga", 0.0, 0.5, 0.1954], ["Ga", 0.1667, 0.8333, 0.1954], ["Ga", 0.0, 0.0, 0.1954], ["Ga", 0.1667, 0.3333, 0.1954], ["Ga", 0.3333, 0.6667, 0.1954], ["Ga", 0.3333, 0.1667, 0.1954], ["Ga", 0.5, 0.5, 0.1954], ["Ga", 0.6667, 0.8333, 0.1954], ["Ga", 0.5, 0.0, 0.1954], ["Ga", 0.6667, 0.3333, 0.1954], ["Ga", 0.8333, 0.6667, 0.1954], ["Ga", 0.8333, 0.1667, 0.1954], ["N", 0.1667, 0.6667, 0.2074], ["N", 0.3333, 1.0, 0.2074], ["N", 0.1667, 0.1667, 0.2074], ["N", 0.3333, 0.5, 0.2074], ["N", 0.5, 0.8333, 0.2074], ["N", 0.5, 0.3333, 0.2074], ["N", 0.6667, 0.6667, 0.2074], ["N", 0.8333, 1.0, 0.2074], ["N", 0.6667, 0.1667, 0.2074], ["N", 0.8333, 0.5, 0.2074], ["N", 0.0, 0.8333, 0.2074], ["N", 1.0, 0.3333, 0.2074], ["H", 0.3333, 1.0, 0.2266], ["H", 0.1667, 0.1667, 0.2266], ["H", 0.3333, 0.5, 0.2266], ["H", 0.5, 0.8333, 0.2266], ["H", 0.6667, 0.6667, 0.2266], ["H", 0.6667, 0.1667, 0.2266], ["H", 0.8333, 0.5, 0.2266], ["H", 0.0, 0.8333, 0.2266], ["H", 1.0, 0.3333, 0.2266], ["Nb", 0.8031, 0.8532, 0.9022], ["Nb", 0.3482, 0.6119, 0.846], ["O", 0.3512, 0.5922, 0.7227], ["O", 0.2343, 0.0014, 0.6398], ["O", 0.1975, 0.7871, 0.9193], ["O", 0.245, 0.694, 0.6883], ["O", 0.538, 0.2754, 0.7859], ["Sr", 0.2452, 0.0263, 0.6946], ["O", 0.9435, 0.1079, 0.8391], ["O", 0.5099, 0.8605, 0.6293], ["Sr", 0.6626, 0.2619, 0.8235], ["Sr", 0.7661, 0.6123, 0.9459], ["O", 0.7423, 0.8655, 0.7169], ["O", 0.7031, 0.3346, 0.7447], ["O", 0.8612, 0.915, 0.8025], ["O", 0.0057, 0.5886, 0.7166], ["O", 0.3312, 0.4313, 0.846], ["O", 0.6476, 0.704, 0.918], ["O", 0.6881, 0.8541, 0.5643], ["Sr", 0.7819, 0.7131, 0.5793], ["O", 0.7708, 0.4833, 0.6088], ["Nb", 0.025, 0.5732, 0.8251], ["O", 0.8247, 0.8424, 0.867], ["O", 0.5323, 0.4038, 0.7223], ["O", 0.4218, 0.2602, 0.6671], ["O", 0.1341, 0.7206, 0.8042], ["Sr", 0.6996, 0.1976, 0.8855], ["O", 0.5338, 0.8677, 0.7568], ["O", 0.2683, 0.7194, 0.8616], ["Sr", 0.0951, 0.2845, 0.8688], ["Sr", 0.556, 0.1543, 0.9488], ["O", 0.1119, 0.7614, 0.5642], ["O", 0.5023, 0.0366, 0.5637], ["O", 0.4175, 0.4272, 0.7693], ["O", 0.8818, 0.4472, 0.8049], ["O", 0.626, 0.3464, 0.8626], ["Nb", 0.6337, 0.8137, 0.6448], ["O", 0.9518, 0.9684, 0.9229], ["O", 0.8279, 0.8236, 0.9793], ["O", 0.9917, 0.8615, 0.6853], ["Sr", 0.3472, 0.9075, 0.8281], ["O", 0.236, 0.2416, 0.9036], ["O", 0.125, 0.4969, 0.7511], ["O", 0.3446, 0.2012, 0.5618], ["O", 0.7678, 0.529, 0.672], ["Sr", 0.4827, 0.0658, 0.6482], ["O", 0.3174, 0.6293, 0.5653], ["Sr", 0.0245, 0.5959, 0.8911], ["Sr", 0.6929, 0.5801, 0.8695], ["O", 0.5303, 0.6656, 0.6665], ["O", 0.716, 0.9689, 0.9028], ["O", 0.9939, 0.962, 0.5639], ["Sr", 0.584, 0.2799, 0.5796], ["O", 0.4381, 0.2372, 0.6151], ["Sr", 0.4919, 0.841, 0.5832], ["Sr", 0.33, 0.3674, 0.6992], ["O", 0.8591, 0.6769, 0.9035], ["Sr", 0.5088, 0.8414, 0.7097], ["Sr", 0.2508, 0.5424, 0.6548], ["Nb", 0.5769, 0.4102, 0.757], ["O", 0.7278, 0.595, 0.7586], ["O", 0.0801, 0.571, 0.9637], ["Nb", 0.8512, 0.3967, 0.6276], ["O", 0.4708, 0.0911, 0.9077], ["O", 0.4167, 0.7069, 0.8161], ["O", 0.3348, 0.4071, 0.6321], ["Sr", 0.9529, 0.1944, 0.9327], ["Sr", 0.3314, 0.3843, 0.5846], ["O", 0.1733, 0.1583, 0.7203], ["Sr", 0.2132, 1.0, 0.5867], ["Sr", 0.0755, 0.5267, 0.579], ["O", 0.5536, 0.0284, 0.8533], ["O", 0.8861, 0.1116, 0.7651], ["Sr", 0.0142, 0.9118, 0.8368], ["O", 0.1134, 0.398, 0.6946], ["O", 0.115, 0.483, 0.8394], ["Sr", 0.6821, 0.9174, 0.8418], ["Sr", 0.1932, 0.0263, 0.9317], ["O", 0.5355, 0.5729, 0.9666], ["Sr", 0.3867, 0.1932, 0.8759], ["Nb", 0.1626, 0.5523, 0.715], ["Sr", 0.1358, 0.2752, 0.7538], ["O", 0.8353, 0.3506, 0.5478], ["O", 0.5089, 0.7013, 0.8655], ["Sr", 0.0165, 0.6656, 0.6739], ["O", 0.9492, 0.3398, 0.8963], ["O", 0.5718, 0.5045, 0.5631], ["Nb", 0.2794, 0.2077, 0.6391], ["O", 0.3518, 0.6753, 0.9376], ["O", 0.722, 0.2689, 0.6495], ["Sr", 0.5937, 0.8221, 0.9508], ["O", 0.2652, 0.0686, 0.8369], ["O", 0.1123, 0.3243, 0.562], ["O", 0.7, 0.3853, 0.9641], ["O", 0.7833, 0.9664, 0.6587], ["Sr", 0.6596, 0.1175, 0.7646], ["O", 0.7464, 0.112, 0.8069], ["O", 0.4898, 0.0456, 0.6929], ["Sr", 0.9466, 0.127, 0.5857], ["Sr", 0.9851, 0.9364, 0.644], ["Sr", 0.6496, 0.301, 0.697], ["Sr", 0.7415, 0.8467, 0.7605], ["Sr", 0.594, 0.4749, 0.6417], ["O", 0.7602, 0.0968, 0.9639], ["Sr", 0.4393, 0.8607, 0.8935], ["O", 0.0403, 0.5327, 0.6356], ["O", 0.1129, 0.2228, 0.797], ["Sr", 0.3411, 0.2852, 0.8103], ["Sr", 0.7626, 0.6706, 0.7064], ["Sr", 0.9255, 0.529, 0.7598], ["Sr", 0.9461, 0.0594, 0.6988], ["Nb", 0.9181, 0.1068, 0.8024], ["O", 0.8812, 0.2984, 0.6029], ["O", 0.1407, 0.3069, 0.9625], ["O", 0.948, 0.6423, 0.8486], ["O", 0.4229, 0.9009, 0.9667], ["Nb", 0.2336, 0.7403, 0.9504], ["O", 0.7224, 0.7535, 0.6218], ["O", 0.1332, 0.1403, 0.6114], ["O", 0.1405, 0.1625, 0.6644], ["Sr", 0.344, 0.421, 0.9378], ["O", 0.1539, 0.8499, 0.9669], ["O", 0.3569, 0.1813, 0.9627], ["Sr", 0.366, 0.6336, 0.7695]]}, "structure_after_r2scan": {"lattice_angstrom": [[9.567, 5.524, 0.0], [-9.567, 5.524, 0.0], [0.0, 0.0, 53.177]], "sites_fractional": [["Ga", 0.9802, 0.4883, 0.5251], ["Ga", 0.1558, 0.8181, 0.5313], ["Ga", 0.0026, 0.9995, 0.5308], ["Ga", 0.1595, 0.3302, 0.5298], ["Ga", 0.3286, 0.6558, 0.5316], ["Ga", 0.3351, 0.1703, 0.5286], ["Ga", 0.5123, 0.4985, 0.5303], ["Ga", 0.6661, 0.8383, 0.5299], ["Ga", 0.4943, 0.0027, 0.5306], ["Ga", 0.6875, 0.3423, 0.5247], ["Ga", 0.8337, 0.6725, 0.5179], ["Ga", 0.8329, 0.1701, 0.5226], ["N", 0.1602, 0.655, 0.5173], ["N", 0.3239, 0.9934, 0.5176], ["N", 0.1647, 0.167, 0.5165], ["N", 0.3374, 0.4937, 0.518], ["N", 0.4942, 0.8318, 0.518], ["N", 0.5108, 0.3335, 0.5159], ["N", 0.6653, 0.6721, 0.5154], ["N", 0.8355, 0.0019, 0.5165], ["N", 0.6628, 0.163, 0.5148], ["N", 0.8342, 0.5096, 0.5105], ["N", 0.0034, 0.8371, 0.5153], ["N", 0.9999, 0.3334, 0.5139], ["Ga", 0.1672, 0.6663, 0.48], ["Ga", 0.332, 0.999, 0.4804], ["Ga", 0.1663, 0.1671, 0.4799], ["Ga", 0.3336, 0.4992, 0.4806], ["Ga", 0.4982, 0.8331, 0.4806], ["Ga", 0.5005, 0.3334, 0.4793], ["Ga", 0.6626, 0.667, 0.4783], ["Ga", 0.834, 0.9991, 0.4792], ["Ga", 0.6642, 0.1647, 0.4782], ["Ga", 0.8335, 0.4996, 0.4753], ["Ga", 0.0048, 0.8378, 0.4784], ["Ga", 0.0019, 0.3339, 0.4778], ["N", 0.0, 0.5, 0.4667], ["N", 0.1667, 0.8333, 0.4667], ["N", 0.0, 0.0, 0.4667], ["N", 0.1667, 0.3333, 0.4667], ["N", 0.3333, 0.6667, 0.4667], ["N", 0.3333, 0.1667, 0.4667], ["N", 0.5, 0.5, 0.4667], ["N", 0.6667, 0.8333, 0.4667], ["N", 0.5, 0.0, 0.4667], ["N", 0.6667, 0.3333, 0.4667], ["N", 0.8333, 0.6667, 0.4667], ["N", 0.8333, 0.1667, 0.4667], ["Ga", 0.0, 0.5, 0.4299], ["Ga", 0.1667, 0.8333, 0.4299], ["Ga", 0.0, 0.0, 0.4299], ["Ga", 0.1667, 0.3333, 0.4299], ["Ga", 0.3333, 0.6667, 0.4299], ["Ga", 0.3333, 0.1667, 0.4299], ["Ga", 0.5, 0.5, 0.4299], ["Ga", 0.6667, 0.8333, 0.4299], ["Ga", 0.5, 0.0, 0.4299], ["Ga", 0.6667, 0.3333, 0.4299], ["Ga", 0.8333, 0.6667, 0.4299], ["Ga", 0.8333, 0.1667, 0.4299], ["N", 0.1667, 0.6667, 0.4179], ["N", 0.3333, 1.0, 0.4179], ["N", 0.1667, 0.1667, 0.4179], ["N", 0.3333, 0.5, 0.4179], ["N", 0.5, 0.8333, 0.4179], ["N", 0.5, 0.3333, 0.4179], ["N", 0.6667, 0.6667, 0.4179], ["N", 0.8333, 1.0, 0.4179], ["N", 0.6667, 0.1667, 0.4179], ["N", 0.8333, 0.5, 0.4179], ["N", 0.0, 0.8333, 0.4179], ["N", 1.0, 0.3333, 0.4179], ["Ga", 0.1667, 0.6667, 0.3811], ["Ga", 0.3333, 1.0, 0.3811], ["Ga", 0.1667, 0.1667, 0.3811], ["Ga", 0.3333, 0.5, 0.3811], ["Ga", 0.5, 0.8333, 0.3811], ["Ga", 0.5, 0.3333, 0.3811], ["Ga", 0.6667, 0.6667, 0.3811], ["Ga", 0.8333, 1.0, 0.3811], ["Ga", 0.6667, 0.1667, 0.3811], ["Ga", 0.8333, 0.5, 0.3811], ["Ga", 0.0, 0.8333, 0.3811], ["Ga", 1.0, 0.3333, 0.3811], ["N", 0.0, 0.5, 0.3691], ["N", 0.1667, 0.8333, 0.3691], ["N", 0.0, 0.0, 0.3691], ["N", 0.1667, 0.3333, 0.3691], ["N", 0.3333, 0.6667, 0.3691], ["N", 0.3333, 0.1667, 0.3691], ["N", 0.5, 0.5, 0.3691], ["N", 0.6667, 0.8333, 0.3691], ["N", 0.5, 0.0, 0.3691], ["N", 0.6667, 0.3333, 0.3691], ["N", 0.8333, 0.6667, 0.3691], ["N", 0.8333, 0.1667, 0.3691], ["Ga", 0.0, 0.5, 0.3323], ["Ga", 0.1667, 0.8333, 0.3323], ["Ga", 0.0, 0.0, 0.3323], ["Ga", 0.1667, 0.3333, 0.3323], ["Ga", 0.3333, 0.6667, 0.3323], ["Ga", 0.3333, 0.1667, 0.3323], ["Ga", 0.5, 0.5, 0.3323], ["Ga", 0.6667, 0.8333, 0.3323], ["Ga", 0.5, 0.0, 0.3323], ["Ga", 0.6667, 0.3333, 0.3323], ["Ga", 0.8333, 0.6667, 0.3323], ["Ga", 0.8333, 0.1667, 0.3323], ["N", 0.1667, 0.6667, 0.3202], ["N", 0.3333, 1.0, 0.3202], ["N", 0.1667, 0.1667, 0.3202], ["N", 0.3333, 0.5, 0.3202], ["N", 0.5, 0.8333, 0.3202], ["N", 0.5, 0.3333, 0.3202], ["N", 0.6667, 0.6667, 0.3202], ["N", 0.8333, 1.0, 0.3202], ["N", 0.6667, 0.1667, 0.3202], ["N", 0.8333, 0.5, 0.3202], ["N", 0.0, 0.8333, 0.3202], ["N", 1.0, 0.3333, 0.3202], ["H", 0.3333, 1.0, 0.301], ["H", 0.1667, 0.1667, 0.301], ["H", 0.3333, 0.5, 0.301], ["H", 0.5, 0.8333, 0.301], ["H", 0.6667, 0.6667, 0.301], ["H", 0.6667, 0.1667, 0.301], ["H", 0.8333, 0.5, 0.301], ["H", 0.0, 0.8333, 0.301], ["H", 1.0, 0.3333, 0.301], ["Ga", 0.0115, 0.5112, 0.9968], ["Ga", 0.1696, 0.843, 0.001], ["Ga", 0.9865, 0.9868, 0.001], ["Ga", 0.1555, 0.3232, 0.9959], ["Ga", 0.3375, 0.664, 0.0058], ["Ga", 0.3371, 0.1701, 0.9969], ["Ga", 0.5022, 0.5042, 0.9984], ["Ga", 0.6888, 0.8301, 0.004], ["Ga", 0.4895, 0.9867, 0.9995], ["Ga", 0.6722, 0.3476, 0.9975], ["Ga", 0.8357, 0.6828, 0.0035], ["Ga", 0.82, 0.1612, 0.9964], ["N", 0.1746, 0.6746, 0.0124], ["N", 0.3362, 0.0043, 0.0125], ["N", 0.1615, 0.1596, 0.0097], ["N", 0.3261, 0.4911, 0.0111], ["N", 0.5116, 0.8303, 0.0115], ["N", 0.5012, 0.3382, 0.0111], ["N", 0.6625, 0.6579, 0.0157], ["N", 0.836, 0.0097, 0.0135], ["N", 0.657, 0.1662, 0.0099], ["N", 0.8449, 0.5135, 0.0104], ["N", 0.0064, 0.8372, 0.0146], ["N", 0.9925, 0.334, 0.0091], ["Ga", 0.1654, 0.6672, 0.0492], ["Ga", 0.334, 0.002, 0.0486], ["Ga", 0.1668, 0.1659, 0.0473], ["Ga", 0.3323, 0.4959, 0.0485], ["Ga", 0.5027, 0.8349, 0.0494], ["Ga", 0.5003, 0.3337, 0.0476], ["Ga", 0.6652, 0.6643, 0.0509], ["Ga", 0.8351, 0.0034, 0.0496], ["Ga", 0.6656, 0.1673, 0.0472], ["Ga", 0.835, 0.501, 0.0479], ["Ga", 0.0013, 0.8344, 0.0503], ["Ga", 0.9987, 0.333, 0.0468], ["N", 0.0, 0.5, 0.0609], ["N", 0.1667, 0.8333, 0.0609], ["N", 0.0, 0.0, 0.0609], ["N", 0.1667, 0.3333, 0.0609], ["N", 0.3333, 0.6667, 0.0609], ["N", 0.3333, 0.1667, 0.0609], ["N", 0.5, 0.5, 0.0609], ["N", 0.6667, 0.8333, 0.0609], ["N", 0.5, 0.0, 0.0609], ["N", 0.6667, 0.3333, 0.0609], ["N", 0.8333, 0.6667, 0.0609], ["N", 0.8333, 0.1667, 0.0609], ["Ga", 0.0, 0.5, 0.0977], ["Ga", 0.1667, 0.8333, 0.0977], ["Ga", 0.0, 0.0, 0.0977], ["Ga", 0.1667, 0.3333, 0.0977], ["Ga", 0.3333, 0.6667, 0.0977], ["Ga", 0.3333, 0.1667, 0.0977], ["Ga", 0.5, 0.5, 0.0977], ["Ga", 0.6667, 0.8333, 0.0977], ["Ga", 0.5, 0.0, 0.0977], ["Ga", 0.6667, 0.3333, 0.0977], ["Ga", 0.8333, 0.6667, 0.0977], ["Ga", 0.8333, 0.1667, 0.0977], ["N", 0.1667, 0.6667, 0.1097], ["N", 0.3333, 1.0, 0.1097], ["N", 0.1667, 0.1667, 0.1097], ["N", 0.3333, 0.5, 0.1097], ["N", 0.5, 0.8333, 0.1097], ["N", 0.5, 0.3333, 0.1097], ["N", 0.6667, 0.6667, 0.1097], ["N", 0.8333, 1.0, 0.1097], ["N", 0.6667, 0.1667, 0.1097], ["N", 0.8333, 0.5, 0.1097], ["N", 0.0, 0.8333, 0.1097], ["N", 1.0, 0.3333, 0.1097], ["Ga", 0.1667, 0.6667, 0.1465], ["Ga", 0.3333, 1.0, 0.1465], ["Ga", 0.1667, 0.1667, 0.1465], ["Ga", 0.3333, 0.5, 0.1465], ["Ga", 0.5, 0.8333, 0.1465], ["Ga", 0.5, 0.3333, 0.1465], ["Ga", 0.6667, 0.6667, 0.1465], ["Ga", 0.8333, 1.0, 0.1465], ["Ga", 0.6667, 0.1667, 0.1465], ["Ga", 0.8333, 0.5, 0.1465], ["Ga", 0.0, 0.8333, 0.1465], ["Ga", 1.0, 0.3333, 0.1465], ["N", 0.0, 0.5, 0.1586], ["N", 0.1667, 0.8333, 0.1586], ["N", 0.0, 0.0, 0.1586], ["N", 0.1667, 0.3333, 0.1586], ["N", 0.3333, 0.6667, 0.1586], ["N", 0.3333, 0.1667, 0.1586], ["N", 0.5, 0.5, 0.1586], ["N", 0.6667, 0.8333, 0.1586], ["N", 0.5, 0.0, 0.1586], ["N", 0.6667, 0.3333, 0.1586], ["N", 0.8333, 0.6667, 0.1586], ["N", 0.8333, 0.1667, 0.1586], ["Ga", 0.0, 0.5, 0.1954], ["Ga", 0.1667, 0.8333, 0.1954], ["Ga", 0.0, 0.0, 0.1954], ["Ga", 0.1667, 0.3333, 0.1954], ["Ga", 0.3333, 0.6667, 0.1954], ["Ga", 0.3333, 0.1667, 0.1954], ["Ga", 0.5, 0.5, 0.1954], ["Ga", 0.6667, 0.8333, 0.1954], ["Ga", 0.5, 0.0, 0.1954], ["Ga", 0.6667, 0.3333, 0.1954], ["Ga", 0.8333, 0.6667, 0.1954], ["Ga", 0.8333, 0.1667, 0.1954], ["N", 0.1667, 0.6667, 0.2074], ["N", 0.3333, 1.0, 0.2074], ["N", 0.1667, 0.1667, 0.2074], ["N", 0.3333, 0.5, 0.2074], ["N", 0.5, 0.8333, 0.2074], ["N", 0.5, 0.3333, 0.2074], ["N", 0.6667, 0.6667, 0.2074], ["N", 0.8333, 1.0, 0.2074], ["N", 0.6667, 0.1667, 0.2074], ["N", 0.8333, 0.5, 0.2074], ["N", 0.0, 0.8333, 0.2074], ["N", 1.0, 0.3333, 0.2074], ["H", 0.3333, 1.0, 0.2266], ["H", 0.1667, 0.1667, 0.2266], ["H", 0.3333, 0.5, 0.2266], ["H", 0.5, 0.8333, 0.2266], ["H", 0.6667, 0.6667, 0.2266], ["H", 0.6667, 0.1667, 0.2266], ["H", 0.8333, 0.5, 0.2266], ["H", 0.0, 0.8333, 0.2266], ["H", 1.0, 0.3333, 0.2266], ["Nb", 0.8039, 0.852, 0.902], ["Nb", 0.3586, 0.6209, 0.8454], ["O", 0.3526, 0.5999, 0.7235], ["O", 0.2521, 0.0193, 0.6434], ["O", 0.1986, 0.7928, 0.9188], ["O", 0.2345, 0.6357, 0.6827], ["O", 0.5544, 0.2956, 0.7855], ["Sr", 0.2658, 0.0416, 0.6949], ["O", 0.95, 0.1166, 0.8382], ["O", 0.5438, 0.8891, 0.6303], ["Sr", 0.6778, 0.2716, 0.8222], ["Sr", 0.7594, 0.6084, 0.9447], ["O", 0.7602, 0.8736, 0.7169], ["O", 0.7144, 0.343, 0.7437], ["O", 0.876, 0.9233, 0.8021], ["O", 0.0239, 0.6034, 0.7152], ["O", 0.3452, 0.4416, 0.8454], ["O", 0.6486, 0.7068, 0.9189], ["O", 0.6843, 0.846, 0.5637], ["Sr", 0.7923, 0.7172, 0.5789], ["O", 0.7587, 0.4885, 0.6091], ["Nb", 0.0447, 0.5875, 0.8245], ["O", 0.8275, 0.8524, 0.8666], ["O", 0.5735, 0.4419, 0.7197], ["O", 0.4419, 0.2846, 0.6676], ["O", 0.1592, 0.724, 0.8022], ["Sr", 0.7069, 0.2026, 0.8847], ["O", 0.5454, 0.8721, 0.7557], ["O", 0.2736, 0.7285, 0.8597], ["Sr", 0.103, 0.2939, 0.8681], ["Sr", 0.5586, 0.1566, 0.9482], ["O", 0.107, 0.7675, 0.5643], ["O", 0.5077, 0.0358, 0.5644], ["O", 0.4259, 0.4328, 0.7655], ["O", 0.8977, 0.4625, 0.8051], ["O", 0.642, 0.3553, 0.8616], ["Nb", 0.6731, 0.8484, 0.645], ["O", 0.9559, 0.9694, 0.9218], ["O", 0.826, 0.8224, 0.9787], ["O", 0.01, 0.8743, 0.6844], ["Sr", 0.3576, 0.9208, 0.8273], ["O", 0.2404, 0.2507, 0.9033], ["O", 0.1276, 0.5015, 0.7516], ["O", 0.35, 0.2051, 0.5618], ["O", 0.812, 0.5298, 0.6615], ["Sr", 0.5005, 0.0747, 0.6481], ["O", 0.3145, 0.6339, 0.5659], ["Sr", 0.0281, 0.6029, 0.8905], ["Sr", 0.7168, 0.5924, 0.8647], ["O", 0.6021, 0.7017, 0.6681], ["O", 0.7171, 0.9706, 0.9049], ["O", 0.9957, 0.9741, 0.5645], ["Sr", 0.5981, 0.2896, 0.5804], ["O", 0.4489, 0.2493, 0.6154], ["Sr", 0.4967, 0.8403, 0.5848], ["Sr", 0.3576, 0.3908, 0.7018], ["O", 0.8576, 0.6834, 0.9019], ["Sr", 0.5237, 0.8409, 0.7094], ["Sr", 0.1608, 0.433, 0.6552], ["Nb", 0.5926, 0.4237, 0.7561], ["O", 0.7404, 0.6027, 0.7618], ["O", 0.0882, 0.5745, 0.964], ["Nb", 0.8432, 0.4179, 0.6316], ["O", 0.4755, 0.1013, 0.9067], ["O", 0.438, 0.7187, 0.8161], ["O", 0.3445, 0.4184, 0.6317], ["Sr", 0.9544, 0.1939, 0.9318], ["Sr", 0.3337, 0.388, 0.5847], ["O", 0.2033, 0.1722, 0.7208], ["Sr", 0.217, 0.0071, 0.5863], ["Sr", 0.0652, 0.5293, 0.5821], ["O", 0.5638, 0.0362, 0.8526], ["O", 0.8984, 0.1146, 0.7639], ["Sr", 0.0252, 0.9299, 0.8376], ["O", 0.0945, 0.3616, 0.7018], ["O", 0.1267, 0.4897, 0.839], ["Sr", 0.6862, 0.9217, 0.84], ["Sr", 0.2011, 0.0391, 0.9305], ["O", 0.5332, 0.5715, 0.9666], ["Sr", 0.3987, 0.2133, 0.8752], ["Nb", 0.1598, 0.5408, 0.715], ["Sr", 0.1467, 0.2847, 0.7531], ["O", 0.8346, 0.3886, 0.551], ["O", 0.5117, 0.7108, 0.8664], ["Sr", 0.0569, 0.6903, 0.6714], ["O", 0.9576, 0.3487, 0.896], ["O", 0.5722, 0.5078, 0.5629], ["Nb", 0.2989, 0.2229, 0.64], ["O", 0.3546, 0.6826, 0.9369], ["O", 0.7359, 0.2635, 0.652], ["Sr", 0.6013, 0.8338, 0.9496], ["O", 0.2774, 0.0831, 0.8366], ["O", 0.1082, 0.324, 0.563], ["O", 0.7023, 0.3863, 0.9642], ["O", 0.8206, 0.0025, 0.6584], ["Sr", 0.6748, 0.1221, 0.7625], ["O", 0.7566, 0.1191, 0.8051], ["O", 0.4981, 0.0495, 0.6932], ["Sr", 0.9479, 0.1343, 0.5889], ["Sr", 0.0069, 0.9567, 0.6438], ["Sr", 0.6646, 0.3064, 0.6963], ["Sr", 0.751, 0.8464, 0.7606], ["Sr", 0.6002, 0.5026, 0.6409], ["O", 0.7646, 0.1001, 0.9641], ["Sr", 0.4434, 0.87, 0.8923], ["O", 0.0431, 0.5426, 0.6339], ["O", 0.1232, 0.2348, 0.7965], ["Sr", 0.3525, 0.2965, 0.8091], ["Sr", 0.7788, 0.6883, 0.7013], ["Sr", 0.9375, 0.5434, 0.7598], ["Sr", 0.97, 0.0764, 0.7007], ["Nb", 0.9287, 0.1138, 0.8013], ["O", 0.8794, 0.3133, 0.6064], ["O", 0.1435, 0.3059, 0.9623], ["O", 0.9678, 0.6626, 0.8472], ["O", 0.4232, 0.9026, 0.9668], ["Nb", 0.2355, 0.7462, 0.95], ["O", 0.7592, 0.794, 0.6205], ["O", 0.1471, 0.1506, 0.6121], ["O", 0.1558, 0.1939, 0.6641], ["Sr", 0.3428, 0.4401, 0.9362], ["O", 0.1536, 0.851, 0.9669], ["O", 0.3609, 0.1757, 0.9633], ["Sr", 0.3678, 0.647, 0.7698]]}, "definitions": "The barrier for holes is the channel's valence edge less the insulator's, and that for electrons is the insulator's conduction edge less the channel's. By our own rule, the glass's valence edge passes over one filled level for every 20 anions, which in oxides usually puts it 0.2 to 0.7 eV under the highest, and with nitrogen can put it further. Its conduction edge passes over up to as many empty levels that are spread over fewer than ten atoms.", "run_times": ["r²SCAN and HSE06 on the channel's crystal (4 atoms): 11 s on 16 vCPUs (Intel Xeon).", "melt, quench and vibrations of the glass with PET-MAD, 6 runs (92 atoms): 644 to 1,434 s each on 4 vCPUs (AMD EPYC, Intel Xeon).", "r²SCAN relaxation of the glass in the DFT code, 6 runs (92 atoms): 172 to 766 s each on 16 vCPUs (AMD EPYC, Intel Xeon).", "levels of the glass in the DFT code, once with HSE06 and twice with dielectric-dependent PBE0, 6 runs (92 atoms): 350 to 508 s each on 16 vCPUs (AMD EPYC, Intel Xeon).", "melt and quench of the insulator on the channel with PET-MAD, 10 runs (292 atoms): 1,254 to 6,199 s each on 16 vCPUs (AMD EPYC).", "r²SCAN relaxation of the stack in the DFT code, 10 runs (382 atoms): 748 to 1,547 s each on 16 vCPUs (Intel Xeon)."]}